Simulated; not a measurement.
{"formula": "Co2RuIr9", "space_group": "P4/mmm", "property": "relaxed structure and formation energy", "method": {"name": "r²SCAN", "program": "dft", "known_error": "On magnetic metals in our tests, it missed measured formation enthalpies by 0.08 eV per atom and volumes by 2% on average. Its competing phases and elements may have used any of our builds. Put on one zero, their energies agreed within 0.13 meV per atom in nine of ten, but about one magnetic run in fifty ended in another state."}, "notes": ["A learned potential took the relaxation's first steps, and DFT finished it. No distortion of lower symmetry was looked for, except any that an order of spins or orbitals brings, so the crystal may be unstable against one.", "The values with spin–orbit coupling rest on a further run, with no atom moved and the spins started along c. All the others leave it out.", "The hull is built from a list of measured and predicted phases of these elements, in the same method. Most of those were relaxed by a learned potential and then loosely by DFT, which in a few left the potential's cell as it was.", "In our tests the cohesive energies of 22 transition metals missed by 0.4 eV per atom on average, and a compound carries its elements' errors in proportion.", "The states at the Fermi level are averaged over about 0.1 eV.", "A label such as Ir1 counts that element's sites, in the structure's order.", "The formation energy is relative to ferromagnetic fcc Co (lower in r²SCAN than its usual form), hcp Ru and fcc Ir.", "Our list of phases has no other structure of this formula, so none was compared.", "r²SCAN puts the magnetic metals Cr, Fe and Co too low in energy beside many of their compounds, so one that has been made can seem unstable, most of all where that element is among its competing phases. In our tests, the formation energies of CoSb, Co₂P, Zr₂Co, HfCo₂, FeGe, FeSi and Cr₃Si lay about 0.1 to 0.2 eV per atom above measured ones, but those of Pt's alloys with Cr or Fe (CrPt₃, FePt, FePt₃ and Fe₃Pt) lay about as far below.", "r²SCAN can give a metal moments that are too large, or that the real one lacks, and can choose the wrong order."], "structure": {"cell": {"a": 3.798, "c": 11.404}, "sites": [["Co", "2g", 0, 0, 0.3383], ["Ru", "1a", 0, 0, 0], ["Ir", "1c", 0.5, 0.5, 0], ["Ir", "2e", 0, 0.5, 0.5], ["Ir", "2h", 0.5, 0.5, 0.3334], ["Ir", "4i", 0, 0.5, 0.1673]], "relaxed_in": "r²SCAN", "before_relaxation": {"source": "a calculated one from the Alexandria database", "space_group": "P4/mmm", "cell": {"a": 3.814, "c": 11.446}, "sites": [["Co", "2g", 0, 0, 0.3393], ["Ru", "1a", 0, 0, 0], ["Ir", "1c", 0.5, 0.5, 0], ["Ir", "2e", 0, 0.5, 0.5], ["Ir", "2h", 0.5, 0.5, 0.3338], ["Ir", "4i", 0, 0.5, 0.1688]]}}, "values": {"formation_energy_eV_per_atom": 0.003, "energy_above_hull_meV_per_atom": 26, "cohesive_energy_eV_per_atom": 6.65, "band_gap_eV": 0.0, "states_at_fermi_level_per_eV_per_atom": 0.86, "unenhanced_sommerfeld_coefficient_mJ_per_K2_per_mol_of_atoms": 2.04, "density_g_per_cm3": 19.68, "volume_Å3_per_atom": 13.71, "magnetic_order": "antiferromagnetic", "kind_of_order_is_decided_in_this_method": true, "net_moment_μB_per_formula_unit": 0.0, "formation_energy_with_spin_orbit_eV_per_atom": -0.006, "band_gap_with_spin_orbit_eV": 0.0, "states_at_fermi_level_with_spin_orbit_per_eV_per_atom": 0.87, "dimensions_of_bonding": 3, "is_polar": false, "nearest_neighbours_Å": {"Co–Ir": 2.65, "Ir–Ir": 2.68, "Ru–Ir": 2.69}, "neighbours": {"Co": "12 Ir (4 at 2.65, 4 at 2.69 and 4 at 2.72 Å) [cuboctahedron]", "Ru": "12 Ir at 2.69 Å [cuboctahedron]", "Ir1": "4 Ru at 2.69 Å and 8 Ir at 2.69 Å [cuboctahedron]", "Ir2": "4 Co at 2.65 Å and 8 Ir at 2.69 Å [cuboctahedron]", "Ir3": "8 Ir (4 at 2.68 and 4 at 2.69 Å) and 4 Co at 2.69 Å [cuboctahedron]", "Ir4": "8 Ir (2 at 2.68 and 6 at 2.69 Å), 2 Ru at 2.69 Å and 2 Co at 2.72 Å [cuboctahedron]"}, "shortest_distances_of_other_pairs_Å": {"Co–Co": 3.69, "Ru–Ru": 3.8, "Co–Ru": 3.86}, "lowest_mixture_of_other_formulas": [{"formula": "RuIr8", "space_group": "I4/mmm", "share_of_atoms": 0.75, "formation_energy_eV_per_atom": -0.03, "structure_is_from": "Alexandria"}, {"formula": "Co", "share_of_atoms": 0.167}, {"formula": "Ir", "share_of_atoms": 0.083}], "energy_above_that_mixture_meV_per_atom": 26}, "run_times": {"relaxation_and_ground_state": ["The learned potential PET-OMat, first guess at the structure, which DFT may not use (12 atoms): 9 s on 4 vCPUs (AMD EPYC).", "r²SCAN single point (12 atoms, 50 k-points, spin-polarised): 27 s on 4 vCPUs (AMD EPYC).", "r²SCAN relaxation, 3 runs (spin-polarised, 5 steps): from 18 s (12 atoms, 256 k-points) to 2.0 min (24 atoms, 120 k-points) on 16 vCPUs, summing to 3.2 min.", "r²SCAN single point, 7 runs (12 atoms, light settings): from 9 s (243 k-points) to 26 s (243 k-points, spin-polarised) on 4 vCPUs (AMD EPYC), summing to 2.1 min.", "r²SCAN single point, 14 runs (spin-polarised): from 14 s (24 atoms, 100 k-points, light settings) to 75 s (24 atoms, 400 k-points) on 16 vCPUs (AMD EPYC), summing to 6.1 min.", "r²SCAN single point with band energies (24 atoms, 400 k-points, bands at 113 k-points, spin-polarised): 1.8 min on 16 vCPUs (AMD EPYC).", "r²SCAN single point with density of states (24 atoms, 60 k-points, 480-point k-mesh for the density of states, spin-polarised): 44 s on 16 vCPUs (AMD EPYC).", "r²SCAN+SOC single point with density of states (24 atoms, 60 k-points, 480-point k-mesh for the density of states): 2.9 min on 16 vCPUs (AMD EPYC).", "Together these used 4.1 vCPU-hours."]}}